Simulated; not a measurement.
{"molecule": "TaClBr3", "what": "The cross section and rate for the ionisation of tribromochlorotantalum by electrons, with its polarisability, in the gas", "formula": "Br3ClTa", "about": "Each species is calculated as one molecule in vacuum, in its lowest form found. Molecules are chosen to fill series, and some have never been made.", "series": ["The ions of MClBr3, in the gas", "The ions of TaClₙBr3, in the gas", "The ions of TaCl₄₋ₙBrₙ, in the gas", "The ions of TaClBrₙ, in the gas"], "method": {"structure": "The lowest form found of the neutral, a doublet, from starts that the learned potential OrbMol-v2 proposed. It was relaxed in ωB97X-D3(BJ), in PySCF.", "cross_section": "The binary-encounter-Bethe (BEB) model of Kim and Rudd (Phys. Rev. A 50, 3954), a formula with no fitted constant, on the binding and kinetic energies of Hartree–Fock orbitals from PySCF 2.15.1. Those are in def2-TZVP. The level with the largest share (91%) of the orbital that ωB97X-D3(BJ)'s ion lacks is moved to ωB97M-V's vertical ionisation energy, as is any that lies above that, and the others keep Hartree–Fock's energies, which are often too deep. The rates depend strongly on those levels, so they're rougher than the peak. It's the total over all the ions that a collision gives, but leaves out excitation followed by autoionisation. Orbitals of like energies are listed together. Atoms beyond Ne have that basis uncontracted, and SBKJC core potentials, after Huo and Kim (Chem. Phys. Lett. 319, 576). Ionisation from those cores is left out.", "on_G₀W₀'s_levels": "The same sum, on ωB97X-D3(BJ)'s orbitals in that basis, with their binding energies from PySCF's G₀W₀ (density-fitted, by analytic continuation), and with no level moved. Each estimates a band of the photoelectron spectrum, without spin–orbit coupling, though beyond about 20 eV a real band often breaks up into satellites. Levels that DFT puts deeper than 40 eV only keep DFT's energies, and are marked so. A level's make-up is Löwdin's, in the free atoms' orbitals. Each spin has levels of its own, which only roughly stand for the ion's multiplets.", "dipole_and_polarisability": "ωB97M-V without its VV10 term, in PySCF, with all electrons in x2c-TZVPPall and diffuse functions. The polarisability is the electronic part alone, from the dipole in small static fields."}, "checks_against_measurements": ["On 1 measured peak cross section of a transition metal's compound, BEB on Hartree–Fock's levels is off by 0.30 Å² (2.0%), but that is too few to judge. BEB on G₀W₀'s levels is off by 9.7%.", "The rates, and the cross sections away from the peak, aren't checked.", "On 23 measured first photoelectron bands of transition metals' compounds (mostly closed shells), G₀W₀ is off by a mean of 0.25 eV (2.6%) and at most 0.7 eV, which passes the limit of 5% that was set beforehand. Their deeper levels aren't checked.", "On 16 measured polarisabilities (of hydrides, halides, three metallocenes and OsO4), ωB97M-V is off by a mean of 0.31 Å³ (3.6%), which passes the limit of 6% that was set beforehand, as do its trends. It had no case like this one, so this counts as unchecked."], "vertical_ionisation_energy_eV": {"ωB97M-V": 7.46, "PBE0-D3(BJ)": 7.27, "r²SCAN-D4": 7.12, "B2GP-PLYP-D3(BJ)": 7.06, "CCSD(T)": 7.18}, "Hartree–Fock_orbitals_[binding_eV,kinetic_eV,electrons]": [[9.3, 37.4, 1, "moved to the ionisation energy"], [11.6, 18.8, 2], [11.9, 19.1, 4], [12.7, 17.1, 3], [13.0, 17.5, 2], [13.4, 21.6, 3], [13.5, 22.5, 1], [14.0, 21.9, 4], [14.3, 21.9, 2], [14.7, 25.3, 1], [15.3, 23.7, 2], [28.5, 14.3, 6], [30.0, 15.6, 2], [50.5, 46.9, 1], [52.0, 46.4, 3], [53.0, 46.2, 2], [91.0, 36.0, 2]], "BEB_cross_section_Å²": {"8 eV": 0.0629, "10 eV": 0.308, "12 eV": 0.592, "15 eV": 2.87, "20 eV": 7.76, "30 eV": 13.5, "50 eV": 17.6, "70 eV": 18.1, "100 eV": 17.2, "200 eV": 13.1, "500 eV": 7.48, "1000 eV": 4.48}, "its_peak": {"eV": 66, "Å²": 18.2}, "BEB_rate_coefficient_for_Maxwellian_electrons_m³_per_s": {"kT = 2 eV": {"value": 5.6e-16, "with_the_methods'_highest_and_lowest_ionisation_energies": [5.6e-16, 6.6e-16]}, "kT = 3 eV": {"value": 4.2e-15, "with_the_methods'_highest_and_lowest_ionisation_energies": [4.2e-15, 4.5e-15]}, "kT = 5 eV": {"value": 2.7e-14, "with_the_methods'_highest_and_lowest_ionisation_energies": [2.7e-14, 2.8e-14]}, "kT = 10 eV": {"value": 1.4e-13, "with_the_methods'_highest_and_lowest_ionisation_energies": [1.4e-13, 1.4e-13]}}, "on_G₀W₀'s_levels": {"G₀W₀_levels_[binding_eV,kinetic_eV,electrons,make-up]": [[7.3, 39.0, 1, "57% Ta 5d, 31% Br 4p"], [10.9, 19.1, 2, "99% Br 4p"], [11.2, 19.6, 4, "86% Br 4p"], [11.8, 17.6, 3, "89% Br 4p"], [12.1, 18.8, 3, "73% Br 4p"], [12.5, 21.8, 1, "47% Cl 3p, 44% Br 4p"], [12.6, 22.8, 3, "73% Br 4p, 20% Ta 5d"], [12.9, 23.3, 1, "41% Br 4p, 35% Cl 3p"], [13.0, 21.1, 2, "56% Cl 3p, 22% Br 4p"], [13.1, 23.4, 1, "50% Cl 3p, 25% Ta 5d"], [13.2, 23.2, 2, "58% Br 4p"], [14.1, 23.0, 2, "57% Cl 3p, 22% Br 4p"], [24.1, 14.6, 6, "89% Br 4s"], [25.1, 15.4, 2, "82% Cl 3s"], [46.7, 46.4, 3, "98% Ta 5p", "DFT's"], [47.3, 46.2, 3, "98% Ta 5p", "DFT's"], [81.4, 36.5, 2, "98% Ta 5s", "DFT's"]], "BEB_cross_section_Å²": {"8 eV": 0.0879, "10 eV": 0.339, "12 eV": 0.949, "15 eV": 4.39, "20 eV": 9.84, "30 eV": 16.2, "50 eV": 20.4, "70 eV": 20.8, "100 eV": 19.5, "200 eV": 14.7, "500 eV": 8.29, "1000 eV": 4.94}, "its_peak": {"eV": 62, "Å²": 20.8}, "BEB_rate_coefficient_for_Maxwellian_electrons_m³_per_s": {"kT = 2 eV": 7.8e-16, "kT = 3 eV": 5.8e-15, "kT = 5 eV": 3.5e-14, "kT = 10 eV": 1.7e-13}, "agreement": "Its first level, at 7.28 eV, is 2% below ωB97M-V's vertical ionisation energy without its spin–orbit shift. Its peak is 15% above that on Hartree–Fock's levels, and its rate at kT = 3 eV is 37% above theirs."}, "in_ωB97M-V": {"dipole_moment_D": 0.12, "mean_polarisability_Å³": 18.4}, "atoms_in_ωB97X-D3(BJ)_Å": "Ta 0.000 0.000 0.000; Cl 0.731 -2.150 0.037; Br -0.029 0.614 -2.335; Br 1.509 1.196 1.457; Br -2.208 0.542 0.811", "run_times": ["ωB97X-D3(BJ) relaxations of a neutral species, with its vibrations, and its single points in four functionals and with spin–orbit coupling, and its ions at that structure, its Hartree–Fock orbitals and its dipole in small fields, in PySCF (5 atoms): 1,538 s on 8 vCPUs (AMD EPYC).", "ωB97X-D3(BJ) single points of a neutral and its cation, with the neutral's Hartree–Fock orbitals and G0W0 levels, in PySCF (5 atoms): 171 s on 8 vCPUs (AMD EPYC)."]}